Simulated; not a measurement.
{"formula": "PbBiFeTiO6", "space_group": "Imm2", "property": "band gap", "method": {"name": "HSE06, without phonons or spin–orbit coupling, but for the values that name the coupling", "program": "dft", "known_error": "In our tests on 44 magnetic insulators of 3d metals, HSE06 missed the measured gap, mostly an edge of absorption, by 0.7 eV on average, and was usually too wide."}, "notes": ["Whether the gap is direct is judged in the zone of the magnetic cell, which is twice as large as the crystal's primitive cell and folds its bands.", "Excitations within a partly filled d shell can absorb light far below this gap.", "That is with the moments along c, and is only an estimate, since a magnet's band edges may be other states in the two methods.", "The remaining notes are on the crystal's structure and ground state.", "r²SCAN+U can choose the wrong magnetic order, or give one to a crystal that really has none."], "structure": {"cell": {"a": 5.389, "b": 5.4, "c": 9.185}, "sites": [["Pb", "2a", 0, 0, 0], ["Bi", "2a", 0, 0, 0.4675], ["Fe", "2b", 0, 0.5, 0.2565], ["Ti", "2b", 0, 0.5, 0.774], ["O", "2b", 0, 0.5, 0.0576], ["O", "2b", 0, 0.5, 0.5841], ["O", "8e", 0.2444, 0.2447, 0.327]], "relaxed_in": "r²SCAN+U (U = 2.5 eV on Fe and 1.4 eV on Ti)", "starting_structure": "a calculated one from the Materials Project"}, "values": {"band_gap_eV": 2.8, "gap_type": "indirect", "least_direct_gap_eV": 3.44, "band_gap_with_spin_orbit_eV": 2.61, "sizes_of_the_largest_moments_within_atomic_spheres_μB": {"Fe": 3.8, "O": 0.26}}, "ground_state": {"method": "r²SCAN+U", "program": "dft", "energy_above_hull_meV_per_atom": 19, "band_gap_eV": 2.15, "band_gap_with_spin_orbit_eV": 1.96, "magnetic_order": "antiferromagnetic"}, "notes_on_the_results": {"notes": ["The gap with spin–orbit coupling is HSE06's, less the 0.19 eV that the coupling takes from the gap in r²SCAN+U on this structure."]}, "run_times": {"this_property": ["HSE06 single point with band energies (20 atoms, 32 k-points, bands at 1 k-point, spin-polarised): 79 s on 16 vCPUs (Intel Xeon)."]}}